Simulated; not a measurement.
{"formula": "Th7Co3", "space_group": "P6_3mc", "property": "relaxed structure and formation energy", "method": {"name": "r²SCAN", "program": "our DFT code", "known_error": "On alloys and other crystals with few anions or none in our tests, it missed measured formation enthalpies by 0.05 eV per atom and volumes by 1.5% on average. Its competing phases and elements may have used any of our builds. Put on one zero, their energies agreed within 0.13 meV per atom in nine of ten, but about one magnetic run in fifty ended in another state."}, "notes": ["A learned potential took the relaxation's first steps, and DFT finished it. No distortion of lower symmetry was looked for, except any that an order of spins or orbitals brings, so the crystal may be unstable against one.", "The values with spin–orbit coupling rest on a further run, with no atom moved. All the others leave it out. In our tests on ThN and ThTe, the coupling raised the formation energy by 0.01 eV per atom in our DFT code, but by 0.06 and 0.03 in VASP.", "The hull is built from a list of measured and predicted phases of these elements, in the same method. Most of those were relaxed by a learned potential and then loosely by DFT, which in a few left the potential's cell as it was.", "In our tests the cohesive energies of 22 transition metals missed by 0.4 eV per atom on average, and a compound carries its elements' errors in proportion.", "In our tests the cohesive energies of Th to Cm missed by up to 1 eV per atom.", "The states at the Fermi level are averaged over about 0.1 eV.", "A label such as Th1 counts that element's sites, in the structure's order.", "The formation energy is relative to fcc Th and ferromagnetic fcc Co (lower in r²SCAN than its usual form).", "Our list of phases has no other structure of this formula, so none was compared.", "r²SCAN puts the magnetic metals Cr, Fe and Co too low in energy beside many of their compounds, so one that has been made can seem unstable, most of all where that element is among its competing phases. In our tests, the formation energies of CoSb, Co₂P, Zr₂Co, HfCo₂, FeGe, FeSi and Cr₃Si lay about 0.1 to 0.2 eV per atom above measured ones, but those of Pt's alloys with Cr or Fe (CrPt₃, FePt, FePt₃ and Fe₃Pt) lay about as far below.", "Thorium has no stable isotope, so this crystal is radioactive."], "structure": {"cell": {"a": 9.696, "c": 6.206}, "sites": [["Th", "2b", "1/3", "2/3", 0], ["Th", "6c", 0.1254, 0.8746, 0.2031], ["Th", "6c", 0.4557, 0.5443, 0.5056], ["Co", "6c", 0.184, 0.816, 0.7481]], "relaxed_in": "r²SCAN", "before_relaxation": {"source": "a measured one from the Crystallography Open Database", "space_group": "P6_3mc", "cell": {"a": 9.83, "c": 6.17}, "sites": [["Th", "2b", "1/3", "2/3", 0], ["Th", "6c", 0.126, 0.874, 0.19], ["Th", "6c", 0.456, 0.544, 0.47], ["Co", "6c", 0.185, 0.815, 0.75]]}}, "values": {"formation_energy_eV_per_atom": -0.141, "energy_above_hull_meV_per_atom": 0, "cohesive_energy_eV_per_atom": 5.72, "band_gap_eV": 0.0, "states_at_fermi_level_per_eV_per_atom": 1.11, "unenhanced_sommerfeld_coefficient_mJ_per_K2_per_mol_of_atoms": 2.63, "density_g_per_cm3": 11.84, "volume_Å3_per_atom": 25.26, "magnetic_order": "none", "formation_energy_with_spin_orbit_eV_per_atom": -0.156, "band_gap_with_spin_orbit_eV": 0.0, "states_at_fermi_level_with_spin_orbit_per_eV_per_atom": 1.11, "dimensions_of_bonding": 3, "is_polar": true, "nearest_neighbours_Å": {"Th–Co": 2.75}, "neighbours": {"Th1": "3 Co at 2.95 Å and 12 Th at 3.54 to 3.75 Å", "Th2": "4 Co (2 at 2.75, 1 at 2.99 and 1 at 3.52 Å) and 11 Th at 3.57 to 3.75 Å", "Th3": "4 Co (2 at 2.76 and 2 at 3.54 Å, the nearest two 104° apart) and 11 Th at 3.44 to 3.75 Å", "Co": "9 Th (6 at 2.75 to 2.99 and 3 at 3.52 to 3.54 Å)"}, "lowest_mixture_of_other_formulas": [{"formula": "Th2Co", "space_group": "C2/m", "share_of_atoms": 0.6, "formation_energy_eV_per_atom": -0.138, "structure_is_from": "Alexandria"}, {"formula": "Th3Co", "space_group": "Cmcm", "share_of_atoms": 0.4, "formation_energy_eV_per_atom": -0.122, "structure_is_by_analogy": true}], "energy_above_that_mixture_meV_per_atom": -10}, "measured": ["Measured at an unlisted temperature: a = 9.830 Å and c = 6.170 Å (Iowa State College Journal of Science 27, 126, 1952; COD 1524009). The relaxed volume is 2.1% smaller. In the measured cell, the relaxed fractional coordinates put every atom within 0.14 Å of its measured place.", "Measurements find no magnetic order, from the magnetic susceptibility (a Pauli paramagnet; quoted by a paper on the web site scholars.uky.edu).", "The measured electron–phonon coupling is 0.56, by McMillan's formula from the critical temperature (quoted by Tran and Sahakyan, Scientific Reports, 2017).", "The measured superconducting critical temperature is 1.8 K, from susceptibility, heat capacity and resistivity (Sahakyan and Tran, Journal of Physics: Condensed Matter, 2016).", "Measured: band gap 0 eV (D10_2, a metal, no gap).", "Measured: volume 25.82 Å³/atom (diffraction)."], "notes_on_the_results": {"notes": ["The relaxed crystal is itself among the listed phases, one from the Materials Project, and the Materials Project or the COD lists a sample in its space group.", "No lower state came from starting with parallel or opposed spins."]}, "run_times": {"relaxation_and_ground_state": ["Our DFT code, r²SCAN single point, 2 runs (20 atoms): 36 s (96 k-points, light settings) and 77 s (36 k-points, spin-polarised) on 4 vCPUs (AMD EPYC).", "Our DFT code, r²SCAN single point, 9 runs: from 24 s (20 atoms, 96 k-points, spin-polarised, light settings) to 1.8 min (40 atoms, 48 k-points, spin-polarised, light settings) on 16 vCPUs (AMD EPYC), summing to 7.3 min.", "Our DFT code, r²SCAN relaxation (20 atoms, 96 k-points, 7 steps): 39 s on 16 vCPUs (AMD EPYC).", "Our DFT code, r²SCAN single point with band energies (20 atoms, 112 k-points, bands at 72 k-points): 44 s on 16 vCPUs (AMD EPYC).", "Our DFT code, r²SCAN single point with density of states (20 atoms, 45 k-points, 360-point k-mesh for the density of states): 24 s on 16 vCPUs (AMD EPYC).", "Our DFT code, r²SCAN+SOC single point with density of states (20 atoms, 45 k-points, 360-point k-mesh for the density of states): 2.0 min on 16 vCPUs (AMD EPYC).", "Together these used 3.1 vCPU-hours."]}}